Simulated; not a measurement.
{"formula": "La2Ru3", "space_group": "Fdd2", "property": "band gap", "method": {"name": "HSE06, without phonons or spin–orbit coupling", "program": "dft", "known_error": "In our tests HSE06 closed several narrow gaps, of up to 0.3 eV, and an optical one of 0.75 eV. A zero can also be false where the real crystal has a lower symmetry."}, "caution": "The crystal's structure or ground state is in some doubt; see the notes after the results.", "values": {"band_gap_eV": 0.0}, "structure": {"cell": {"a": 10.444, "b": 15.145, "c": 5.643}, "sites": [["La", "16b", 0.0842, 0.2045, 0], ["Ru", "8a", 0, 0, 0.268], ["Ru", "16b", 0.094, 0.1288, 0.4605]], "relaxed_in": "r²SCAN", "starting_structure": "a calculated one from the Alexandria database"}, "ground_state": {"method": "r²SCAN", "program": "dft", "energy_above_hull_meV_per_atom": 27, "band_gap_eV": 0.0, "magnetic_order": "none"}, "notes_on_the_results": {"notes": ["The remaining notes are on the crystal's structure and ground state.", "Another structure of this formula, one from Alexandria in space group Cmce, lies 14 meV per atom below the crystal."]}, "run_times": {"this_property": ["HSE06 single point with band energies (10 atoms, 75 k-points, bands at 14 k-points): 38 s on 16 vCPUs (AMD EPYC)."]}}